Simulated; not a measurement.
{"formula": "MgCr2O4", "space_group": "Fd-3m", "property": "surface energy and band edges", "of": {"face": "(1 1 1)", "terminations": ["Cr, with Mg at 0.60 Å beneath it as cut", "Mg, with 3 O at 0.66 Å beneath it as cut"]}, "method": {"name": "r²SCAN+U (U = 1 eV on Cr) on a slab", "program": "dft"}, "notes": ["The cut breaks 9.9 Cr–O (2.00 Å) and 6.6 Mg–O (1.97 Å) bonds per nm², for the two new faces together.", "The slab's two sides differ, so its energy and stress are their means, and any pair of numbers is in the order of the terminations.", "With a U, the d or f electrons at a face may have several states, and no other was sought.", "The slab is bare and stoichiometric. A learned potential (PET-OMat) chose its cut.", "The remaining notes are on the crystal's structure and ground state.", "In our tests on oxides, the gap in r²SCAN with a U missed measured ones by 0.5 eV on average, and was about as often too wide as too narrow.", "r²SCAN+U can choose the wrong magnetic order, or give one to a crystal that really has none."], "caution": "Some of these results are doubtful; see the notes after them.", "structure": {"origin_choice": 2, "cell": {"a": 8.346}, "sites": [["Mg", "8a", 0.125, 0.125, 0.125], ["Cr", "16d", 0.5, 0.5, 0.5], ["O", "32e", 0.261, 0.261, 0.261]], "relaxed_in": "r²SCAN+U (U = 1 eV on Cr)", "starting_structure": "a measured one from the Crystallography Open Database", "slab": {"atoms": 140, "thickness_A": 24.1, "surface_cell": {"a": 5.89, "b": 10.24, "gamma": 90.0}}}, "values": {"mean_surface_energy_J_per_m2": null, "ionisation_energy_eV": null, "electron_affinity_eV": null}, "ground_state": {"method": "r²SCAN+U", "program": "dft", "energy_above_hull_meV_per_atom": 0, "magnetic_order": "antiferromagnetic"}, "notes_on_the_results": {"notes": ["As cut, the slab has an electric field inside, from a polar cut or from charge that passes between its sides, and it wasn't relaxed. Another termination of this face needn't have one. Such a field tilts a slab's levels, and makes its energy depend on its thickness. So its figures are unreliable, and none is given as a value.", "The remaining notes are on the crystal's structure and ground state.", "In its magnetic order, a distortion strains the crystal by up to 0.3% and shifts atoms by up to 0.01 Å, which is averaged out in the structure that is given."], "on_the_method": {"known_error": "None applies, since it gives no value."}}, "run_times": {"this_property": ["The learned potential PET-OMat, first guess at the structure, which DFT may not use (28 atoms): 11 s on 4 vCPUs (AMD EPYC).", "The learned potential PET-OMat, screening and relaxations of candidate slabs, 4 runs: from 85 s (at most 96 atoms, 1 face) to 6.5 min (at most 200 atoms, 4 faces) on 16 vCPUs, summing to 12 min.", "r²SCAN+U single point, 14 runs (spin-polarised): from 21 s (28 atoms, 105 k-points) to 10 min (140 atoms, 15 k-points, cell with vacuum) on 16 vCPUs (AMD EPYC), summing to 32 min.", "r²SCAN+U single point, 3 runs (28 atoms, spin-polarised): from 21 s (48 k-points) to 31 s (40 k-points) on 4 vCPUs (AMD EPYC), summing to 80 s.", "r²SCAN+U single point, 2 runs (spin-polarised, cell with vacuum): 14 min (84 atoms, 100 k-points) and 14 min (140 atoms, 60 k-points) on 32 vCPUs (AMD EPYC).", "r²SCAN+U relaxation in a fixed cell, 6 runs (spin-polarised, cell with vacuum): from 56 s (56 atoms, 6 k-points, 6 steps) to 13 min (140 atoms, 12 k-points, 8 steps) on 16 vCPUs, summing to 27 min.", "r²SCAN+U single point with band energies, 3 runs (spin-polarised, cell with vacuum): from 5.5 min (84 atoms, 12 k-points, bands at 22 k-points) to 32 min (140 atoms, 15 k-points, bands at 22 k-points) on 16 vCPUs, summing to 44 min.", "r²SCAN+U single point with band energies (28 atoms, 32 k-points, bands at 1 k-point, spin-polarised): 18 s on 4 vCPUs (AMD EPYC).", "HSE06 single point (28 atoms, 32 k-points, spin-polarised): 46 s on 16 vCPUs (Intel Xeon).", "HSE06 single point (84 atoms, 6 k-points, spin-polarised, cell with vacuum): 81 min on 32 vCPUs (AMD EPYC).", "HSE06 single point, 2 runs (56 atoms, spin-polarised, cell with vacuum): 46 min (6 k-points) and 46 min (9 k-points) on 16 vCPUs (AMD EPYC).", "Together these used 114 vCPU-hours.", "These runs were for 5 cuts of its faces together."]}}